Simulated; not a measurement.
{"formula": "Tl3W2Cl9", "space_group": "P6_3/mmc", "property": "band gap", "method": {"name": "HSE06, without phonons or spin–orbit coupling", "program": "dft", "known_error": "In our one test on a magnet of a 4d or 5d metal HSE06's gap was about 2 eV wider than the measured one, and in 44 magnetic insulators of 3d metals it missed by 0.7 eV on average."}, "notes": ["Whether the gap is direct is judged in the zone of the magnetic cell, which is twice as large as the crystal's primitive cell and folds its bands.", "Spin–orbit coupling, which is left out, may narrow this gap.", "In our tests on 202 insulators with thallium, it took 0.15 eV off the gap in the median, and up to 1.0.", "Excitations within a partly filled d shell can absorb light far below this gap.", "An atomic sphere holds only a third to three quarters of a 4d or 5d ion's spin.", "The remaining notes are on the crystal's structure and ground state.", "The magnetic orders were compared without spin–orbit coupling, which is strong on W, and can change which is lowest.", "r²SCAN+U+rVV10 can choose the wrong magnetic order, or give one to a crystal that really has none."], "caution": "The crystal's structure or ground state is in some doubt; see the notes after the results.", "values": {"band_gap_eV": 2.79, "gap_type": "indirect", "least_direct_gap_eV": 2.93, "band_gap_with_spin_orbit_eV": null, "sizes_of_the_largest_moments_within_atomic_spheres_μB": {"W": 1.59}}, "structure": {"cell": {"a": 6.965, "c": 17.376}, "sites": [["Tl", "2b", 0, 0, 0.25], ["Tl", "4f", "1/3", "2/3", 0.0618], ["W", "4f", "1/3", "2/3", 0.6645], ["Cl", "6h", 0.4985, 0.997, 0.25], ["Cl", "12k", 0.1688, 0.3376, 0.5863]], "relaxed_in": "r²SCAN+U+rVV10 (U = 3 eV on W)", "starting_structure": "a calculated one from the Materials Cloud three-dimensional crystals database, as copied in the data set Massive Atomic Diversity"}, "ground_state": {"method": "r²SCAN+U+rVV10", "program": "dft", "energy_above_hull_meV_per_atom": 0, "band_gap_eV": 3.42, "band_gap_with_spin_orbit_eV": 3.07, "magnetic_order": "antiferromagnetic"}, "notes_on_the_results": {"notes": ["HSE06 with spin–orbit coupling isn't set up here for magnets. The change that the coupling makes in r²SCAN+U+rVV10 would leave a gap of 2.44 eV, but what it does to this partly filled shell there needn't hold in HSE06.", "The remaining notes are on the crystal's structure and ground state.", "The crystal's relaxation began in space group P6_3/m with 28 atoms in the primitive cell, and ended within 0.03 Å of the higher symmetry of space group P6_3/mmc.", "The lowest calculated mixture of competing phases rests on the fitted energy of W, with which that metal's compounds are usually off by 0.1 eV for each of its atoms, and seldom by over 0.3. Alloys and other metal-rich compounds of W are left out in r²SCAN+U+rVV10, and one of them might lower the mixture.", "The ground state's band edges weren't searched for again with spin–orbit coupling, so its gap with that may be too wide.", "The gap in r²SCAN+U+rVV10 may be too narrow, but a U on Mo or W can also open a gap in a crystal that is really a metal.", "A U works against bonds between atoms of Mo or W, and favours moments in their place: in our tests with r²SCAN, it removed the pairs of MoO₂'s measured structure, and took the real La₂Mo₂O₇ from 9 to 67 meV per atom above the hull. Here such atoms have moments and lie near enough to bond, so those moments, the structure and any gap may be false, and the crystal may seem more stable than it is."]}, "run_times": {"this_property": ["HSE06 single point with band energies (56 atoms, 4 k-points, bands at 3 k-points, spin-polarised): 2.5 min on 32 vCPUs (AMD EPYC).", "PBEsol+U single point (56 atoms, 4 k-points, spin-polarised): 27 s on 4 vCPUs (AMD EPYC).", "HSE06 single point (56 atoms, 4 k-points, spin-polarised): 10 min on 32 vCPUs (AMD EPYC).", "Together these used 6.9 vCPU-hours."]}}